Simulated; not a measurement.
{"formula": "Pd2Ge", "space_group": "I4/mmm", "property": "plasma frequency and Fermi velocity", "method": {"name": "r²SCAN", "program": "The DFT code and BoltzTraP2 26.3.1", "known_error": "In our tests on 28 metals, its plasma frequencies missed the measured ones by 13% in the median and were mostly too high, most of all in the magnets Fe and FeSn, at 1.7 and 2.6 times the measured."}, "notes": ["BoltzTraP2 interpolated the bands from 405 irreducible k-points. The sums over the Fermi surface are at 300 K, without spin–orbit coupling. The plasma frequency is Drude's, unscreened. All electrons are taken to have one mean free path λ, which isn't calculated. Correlations that make electrons heavier are left out."], "values": {"plasma_frequency_eV": 6.78, "rms_fermi_velocity_1e5_m_per_s": 10.1, "resistivity_times_mean_free_path_1e-16_ohm_m2": 11.1, "lowest_plasma_frequency_eV": 5.67, "highest_plasma_frequency_eV": 8.57, "resistivity_times_mean_free_path_along_best_axis_1e-16_ohm_m2": 6.94, "resistivity_times_mean_free_path_along_worst_axis_1e-16_ohm_m2": 16.0}, "structure": {"cell": {"a": 3.997, "c": 6.173}, "sites": [["Pd", "4d", 0, 0.5, 0.25], ["Ge", "2a", 0, 0, 0]], "relaxed_in": "r²SCAN", "starting_structure": "a calculated one from the Alexandria database"}, "ground_state": {"method": "r²SCAN", "program": "dft", "energy_above_hull_meV_per_atom": 79, "magnetic_order": "none"}, "notes_on_the_results": {"notes": ["The plasma frequency is 5.67 eV in the ab plane and 8.57 along c, with a root mean square of 6.78. On their own k-mesh, these sums have 0.28 states per eV and atom at the Fermi level.", "The resistivity times λ is 16.0 × 10⁻¹⁶ Ω m² in the ab plane and 6.94 along c, with a harmonic mean of 11.1.", "The remaining notes are on the crystal's structure and ground state.", "The crystal lies 79 meV per atom above another structure of this formula, one from the Materials Project in space group P-62m."]}, "run_times": {"this_property": ["r²SCAN single point with band energies, 3 runs (3 atoms, 10×10×10 k-mesh): from 7 s (bands at 163 k-points) to 9 s (bands at 405 k-points) on 4 vCPUs (AMD EPYC), summing to 24 s.", "BoltzTraP2, band interpolation and Boltzmann transport, 2 runs (3 atoms, 3 bands): 9 s (405 irreducible k-points) and 10 s (163 irreducible k-points) on 4 vCPUs (AMD EPYC).", "Together these used 2.9 vCPU-minutes."]}}